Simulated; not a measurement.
{"formula": "KNaPdTe2", "space_group": "Cmc2_1", "property": "spin–orbit splittings at the band edges", "method": {"name": "r²SCAN with spin–orbit coupling", "program": "dft", "known_error": "In our tests on 11 semiconductors with no atom heavier than tellurium, r²SCAN's split-off energies were typically 5% under the measured ones (in Carrier and Wei, arXiv:cond-mat/0403409), while its gaps are usually too narrow, and its spin splittings have had only one test against measurement (Sakano et al., arXiv:1205.3005)."}, "notes": ["The bands, and so the gap, were made self-consistent with spin–orbit coupling, with no atom moved.", "Coordinates of k are in the reciprocal axes of the conventional cell.", "The remaining notes are on the crystal's structure and ground state.", "Without spin–orbit coupling, a narrow gap in r²SCAN+rVV10 of a compound of Sb, Te, Hg or Tl can be too wide as well as too narrow."], "values": {"r²SCAN_gap_without_the_coupling_eV": 0.92, "r²SCAN_gap_with_the_coupling_eV": 0.84, "valence_top_at": "near k = (0.05, 0.99, 0)", "conduction_bottom_at": "near k = (0.25, 0.46, 0)", "valence_spin_splitting_meV": 67, "valence_spin_splitting_coefficient_α_eV_Å": 0.54, "conduction_spin_splitting_meV": 34}, "structure": {"cell": {"a": 4.004, "b": 12.109, "c": 12.216}, "sites": [["K", "4a", 0, 0.172, 0], ["Na", "4a", 0, 0.4429, 0.2222], ["Pd", "4a", 0, 0.138, 0.3418], ["Te", "4a", 0, 0.2744, 0.7281], ["Te", "4a", 0, 0.4479, 0.956]], "relaxed_in": "r²SCAN+rVV10", "starting_structure": "a calculated one, made by putting other elements into a structure from the Materials Project or the Crystallography Open Database and relaxing it with the learned potential PET-OMat"}, "ground_state": {"method": "r²SCAN+rVV10", "program": "dft", "energy_above_hull_meV_per_atom": 24, "magnetic_order": "none"}, "notes_on_the_results": {"notes": ["Without the coupling, neither edge is a threefold level that lies clear of the other bands, so no split-off energy is given.", "Spins at the valence edge: the band's two branches lie 67 meV apart. The edge lies 0.074 Å⁻¹ from the zone-boundary point k = (0, 1, 0), where time reversal makes them meet, and 21 meV higher than the band there. Near that point they part by 2αk, with a linear coefficient α of 0.54 eV Å along [1 0 0] and next to nothing across it. The spins keep mostly to one axis, along [0 1 0]. Their component along it makes up 100% of their squared length, with each direction of k weighted by its splitting squared. Rashba's pattern makes up 47% of the spins' squared length, with the same weights.", "Spins at the conduction edge: the band's two branches lie 34 meV apart. The edge is a valley away from the k-points at which time reversal makes them meet, so it has no linear coefficient."]}, "run_times": {"this_property": ["r²SCAN single point, 2 runs (10 atoms): 13 s (40 k-points) and 29 s (162 k-points) on 4 vCPUs (Intel Xeon).", "r²SCAN single point with band energies (10 atoms, 80 k-points, bands at 119 k-points): 29 s on 16 vCPUs (Intel Xeon).", "r²SCAN single point with band energies, 2 runs (10 atoms, 80 k-points): 18 s (bands at 10 k-points) and 32 s (bands at 48 k-points) on 4 vCPUs (Intel Xeon).", "r²SCAN+SOC single point with band energies (10 atoms, 80 k-points, with a search for the band edges over many further k-points): 44 s on 16 vCPUs (Intel Xeon).", "Together these used 26 vCPU-minutes."]}}